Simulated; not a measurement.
{"material": "amorphous SiO₂/largely crystalline HfO₂ with an oxide layer of 50% Al and 50% Tm", "family": "dipole layers between amorphous silica and largely crystalline hafnia", "design": {"dopant": "Tm", "codopant": "Al", "share": 50}, "added_cations_1e14_per_cm2": {"Al": 3.63, "Tm": 3.63}, "method": "Learned potentials made this structure. NEP89 quenched the two films, and PET-MAD relaxed them, and then, with every mass set to 25 u, melted the middle of the stack at 5000 K, held it at 3200 K for 4.5 ps, cooled it to 1400 K in 9 ps and then to 100 K, and relaxed it. r²SCAN in our DFT code at 500 eV (PAW, Γ point, dipole correction) then relaxed it for up to 12 steps, towards 0.12 eV/Å. Atoms tagged 0 stayed where the potentials put them, and those tagged 2 moved as one body. The undoped stacks' and crystalline oxides' values were calculated beforehand in our DFT code, with the same PAW files. A threshold shift is the vacuum step of a blank, which is the same stack with a layer of HfO₂, less this stack's. The learned potential is poor for open 4f shells, so it melted Lu in place of Tm, and only the DFT relaxation tells the two apart. There Tm is trivalent, with its 4f electrons held in the core, so their levels are left out of the gap.", "check_against_measurements": "This method missed its check: for six elements, differences between mean shifts were 0.32 V off, where 0.25 was allowed and predicting no change gives 0.44. That supports a large change's direction, and not its size. The other quantities are unchecked. Measured with Al alone, in other stacks: +40 mV for each 10¹⁴/cm² (Suarez-Segovia et al., IEEE Electron Device Letters), and +0.12 V for 0.56 nm of its oxide (Zheng et al., IEEE Transactions on Electron Devices, 2022). No measured shift was compared for Tm.", "limits": "There is no silicon channel, gate metal or fixed charge, and the layer was put at the interface by hand. The potentials have no explicit long-range electrostatics. PET-MAD's energies favour large dipoles more than r²SCAN's do, so it probably exaggerates differences between layers. The slab's free faces can set its gap. The melt's height is fixed by an assumed volume for each oxide, which the added thickness mostly repeats.", "note": "This is one small glass. Its step scatters from glass to glass by 0.6 to 1.2 V, depending on the layer, so only the mean of many is a prediction. A state's shares are as our DFT code divides it among the atoms, and another division would give other shares.", "caution": "Some of these results are doubtful; see the notes after them.", "zero_of_the_shifts": "The blank only adds HfO₂ to HfO₂, which should shift nothing, yet its vacuum step lies 0.26 ± 0.05 V from that of the stack with no layer, for an unknown cause. So the zero of these shifts is unsure by about that much, and those from the blank were mostly more negative than the measured ones. This layer's mean shift is negative from the blank and positive from the stack with no layer, so the calculation doesn't show which way it moves a threshold.", "threshold_shift_of_all_cells_V": {"mean": -0.088, "standard_error": 0.086, "cells": 127, "mean_from_the_stack_with_no_layer": 0.173}, "r2SCAN": {"vacuum_step_hafnia_less_silica_eV": -1.792, "slab_gap_eV": 4.183, "highest_filled_state_shares": {"Si": 0.0, "O": 0.96, "Hf": 0.03, "Tm": 0.01, "Al": 0.0}, "lowest_empty_state_shares": {"Si": 0.0, "O": 0.39, "Hf": 0.6, "Tm": 0.0, "Al": 0.0}, "threshold_shift_V": 0.399, "largest_force_left_eV_per_angstrom": 0.088, "dopants": {"Al": {"effective_coordination_number": 4.23, "oxygen_bond_angstrom": 1.8, "share_of_its_oxygens_on_Si": 0.18, "share_of_its_oxygens_on_Hf": 0.76}, "Tm": {"effective_coordination_number": 4.74, "oxygen_bond_angstrom": 2.18, "share_of_its_oxygens_on_Si": 0.2, "share_of_its_oxygens_on_Hf": 0.75}}, "Si_O_Si_bridges": 45, "oxygens_on_one_Si": 6, "O_O_bonds": 0}, "structure_from_the_learned_potentials": {"cell_angstrom": [10.5, 10.5, 29.0], "elements": "Si O O O O O O O O O Si Si O Si O O O O O Si O O Si Si Si O O Si O O O O O Si Si Si Si O O O Si O Si O O Si O Si O O O O O O O Si Si O O Si O Si Si O O Si O O O O O Si Hf Hf O Hf Hf O O O Hf O Hf O O O O O O O O O O O Hf Hf O O O O O O O O O O O Hf O O O Hf O Hf Hf O Hf O O Hf O Hf Hf O O Hf O O Hf O O Hf Hf O Hf O O O Hf O Hf O O Hf O O O O Tm Al Al Tm Al O Tm O O O O Al Tm O O O", "tags": "01001000000011111010000110011010001111010101011010101011001001100001111011121212221222222221112211222112122112121211121212221112211121211112122111111111111111111111", "positions_angstrom": [[1.001, 0.464, 6.435], [0.755, 9.21, 10.138], [0.733, 9.462, 5.808], [10.414, 1.648, 6.093], [2.617, 9.069, 11.993], [9.079, 9.995, 8.772], [3.467, 5.588, 7.647], [7.79, 6.24, 5.447], [2.524, 7.428, 5.822], [0.857, 7.606, 7.76], [3.625, 1.691, 6.898], [9.263, 5.832, 6.029], [7.339, 0.724, 15.88], [4.182, 9.534, 12.018], [3.686, 3.418, 12.096], [5.588, 4.543, 10.88], [7.184, 6.536, 11.812], [1.061, 4.887, 7.996], [7.119, 1.522, 12.882], [0.24, 6.236, 8.389], [2.949, 3.075, 7.385], [9.174, 3.035, 8.126], [0.988, 7.881, 6.157], [7.068, 5.033, 11.268], [0.318, 1.24, 11.916], [4.939, 6.402, 5.498], [7.831, 2.153, 6.069], [8.079, 2.414, 12.025], [0.329, 6.275, 9.996], [4.55, 7.909, 7.579], [4.894, 2.159, 10.08], [6.599, 3.22, 8.126], [0.977, 0.293, 8.04], [2.572, 4.368, 8.259], [4.326, 3.556, 10.652], [0.077, 10.406, 9.304], [0.664, 6.194, 11.595], [7.382, 8.972, 10.628], [10.41, 6.859, 5.437], [5.203, 8.248, 12.159], [3.802, 6.824, 6.614], [7.894, 2.371, 10.413], [9.294, 2.764, 6.503], [7.962, 4.799, 9.922], [5.089, 1.95, 6.231], [6.37, 7.799, 11.164], [3.106, 4.136, 9.753], [7.906, 3.385, 9.103], [9.644, 2.222, 12.469], [3.947, 0.714, 8.132], [1.792, 1.732, 12.342], [9.305, 6.053, 7.654], [0.097, 1.196, 10.306], [6.349, 5.993, 7.608], [2.18, 5.979, 12.138], [2.8, 2.68, 13.178], [7.565, 9.588, 9.102], [6.233, 4.165, 5.672], [0.296, 7.674, 12.193], [6.339, 5.727, 6.002], [6.504, 0.295, 8.877], [4.971, 0.682, 9.401], [1.025, 9.028, 11.738], [2.498, 0.951, 5.987], [7.126, 8.416, 8.083], [6.422, 2.822, 6.539], [9.533, 4.225, 5.777], [10.275, 5.021, 12.254], [5.634, 7.159, 9.867], [3.87, 2.264, 14.316], [4.487, 10.113, 10.499], [5.906, 7.376, 8.314], [3.247, 0.221, 18.444], [8.621, 5.231, 19.168], [1.436, 6.327, 18.11], [8.588, 7.034, 23.134], [5.187, 8.198, 19.413], [1.585, 8.288, 21.55], [3.373, 9.305, 19.997], [1.588, 0.313, 21.745], [3.337, 9.7, 22.034], [5.087, 8.288, 21.552], [7.605, 7.322, 16.375], [10.341, 5.884, 23.558], [3.337, 3.077, 23.505], [8.588, 5.561, 21.748], [10.338, 8.324, 23.507], [5.086, 3.037, 21.549], [6.834, 3.076, 23.504], [6.837, 8.326, 23.51], [3.339, 0.637, 23.558], [0.852, 5.817, 14.836], [3.515, 0.988, 16.672], [6.804, 9.463, 19.951], [3.338, 4.449, 22.034], [10.338, 9.698, 22.036], [1.776, 9.135, 17.871], [3.178, 4.415, 19.772], [10.338, 3.075, 23.503], [6.837, 0.636, 23.563], [1.588, 3.038, 21.549], [1.786, 3.561, 14.142], [7.986, 8.59, 14.978], [3.338, 5.886, 23.561], [3.276, 5.756, 16.266], [8.587, 8.288, 21.552], [5.09, 0.312, 21.744], [10.467, 10.482, 17.846], [10.14, 0.214, 15.95], [5.086, 5.563, 21.745], [3.843, 6.852, 18.757], [6.837, 9.699, 22.038], [10.391, 9.414, 19.76], [1.589, 7.033, 23.132], [5.101, 3.279, 19.378], [5.613, 7.063, 16.542], [2.752, 6.212, 14.072], [8.587, 0.312, 21.749], [4.74, 9.358, 17.865], [5.088, 1.784, 23.132], [6.808, 4.42, 19.863], [8.587, 1.784, 23.134], [5.087, 7.034, 23.134], [6.836, 5.887, 23.558], [7.118, 7.048, 18.95], [7.721, 2.12, 17.341], [3.538, 1.914, 19.505], [10.338, 0.636, 23.559], [1.589, 1.785, 23.132], [10.399, 4.22, 19.856], [1.321, 1.258, 18.554], [1.287, 7.819, 19.43], [6.836, 4.45, 22.034], [8.948, 1.071, 18.418], [10.339, 4.449, 22.033], [6.555, 3.315, 15.426], [8.737, 3.824, 17.726], [9.889, 6.933, 19.665], [8.48, 8.479, 19.423], [1.59, 5.563, 21.742], [5.347, 5.173, 15.804], [3.334, 8.327, 23.504], [8.587, 3.038, 21.55], [1.579, 3.04, 19.461], [6.155, 1.962, 18.444], [7.271, 5.762, 15.095], [8.699, 9.023, 17.451], [1.734, 3.841, 17.577], [5.754, 1.179, 14.387], [0.247, 4.469, 13.819], [8.574, 9.986, 15.778], [3.057, 2.87, 16.17], [3.012, 5.363, 18.083], [9.005, 6.247, 17.329], [3.533, 7.953, 16.653], [4.523, 4.067, 17.505], [0.224, 10.235, 12.493], [3.11, 7.977, 14.65], [4.516, 5.231, 14.092], [7.793, 4.21, 14.485], [0.101, 5.09, 16.687], [4.567, 0.003, 13.195], [7.648, 4.027, 12.54], [9.464, 3.955, 14.889]]}, "structure_after_r2SCAN": {"cell_angstrom": [10.5, 10.5, 29.0], "elements": "Si O O O O O O O O O Si Si O Si O O O O O Si O O Si Si Si O O Si O O O O O Si Si Si Si O O O Si O Si O O Si O Si O O O O O O O Si Si O O Si O Si Si O O Si O O O O O Si Hf Hf O Hf Hf O O O Hf O Hf O O O O O O O O O O O Hf Hf O O O O O O O O O O O Hf O O O Hf O Hf Hf O Hf O O Hf O Hf Hf O O Hf O O Hf O O Hf Hf O Hf O O O Hf O Hf O O Hf O O O O Tm Al Al Tm Al O Tm O O O O Al Tm O O O", "tags": "01001000000011111010000110011010001111010101011010101011001001100001111011121212221222222221112211222112122112121211121212221112211121211112122111111111111111111111", "positions_angstrom": [[1.001, 0.464, 6.435], [0.721, 9.217, 10.126], [0.733, 9.462, 5.808], [10.414, 1.648, 6.093], [2.582, 8.972, 11.906], [9.079, 9.995, 8.772], [3.467, 5.588, 7.647], [7.79, 6.24, 5.447], [2.524, 7.428, 5.822], [0.857, 7.606, 7.76], [3.625, 1.691, 6.898], [9.263, 5.832, 6.029], [6.967, 0.802, 15.804], [4.113, 9.52, 11.944], [3.711, 3.382, 12.108], [5.54, 4.569, 10.828], [7.14, 6.536, 11.819], [1.061, 4.887, 7.996], [7.015, 1.513, 12.845], [0.24, 6.236, 8.389], [2.949, 3.075, 7.385], [9.174, 3.035, 8.126], [0.988, 7.881, 6.157], [7.017, 5.047, 11.234], [0.241, 1.259, 11.885], [4.939, 6.402, 5.498], [7.831, 2.153, 6.069], [7.988, 2.414, 12.015], [0.22, 6.3, 9.983], [4.55, 7.909, 7.579], [4.89, 2.146, 10.089], [6.599, 3.22, 8.126], [0.977, 0.293, 8.04], [2.572, 4.368, 8.259], [4.305, 3.544, 10.64], [0.06, 10.415, 9.292], [0.486, 6.196, 11.575], [7.387, 8.977, 10.632], [10.41, 6.859, 5.437], [5.2, 8.304, 12.168], [3.802, 6.824, 6.614], [7.857, 2.368, 10.403], [9.294, 2.764, 6.503], [7.94, 4.804, 9.916], [5.089, 1.95, 6.231], [6.357, 7.822, 11.171], [3.071, 4.113, 9.761], [7.906, 3.385, 9.103], [9.552, 2.216, 12.47], [3.947, 0.714, 8.132], [1.694, 1.837, 12.243], [9.305, 6.053, 7.654], [0.018, 1.205, 10.284], [6.349, 5.993, 7.608], [1.973, 5.869, 12.113], [2.646, 2.786, 13.124], [7.565, 9.588, 9.102], [6.233, 4.165, 5.672], [0.211, 7.693, 12.184], [6.339, 5.727, 6.002], [6.504, 0.295, 8.877], [4.972, 0.678, 9.388], [0.985, 9.022, 11.718], [2.498, 0.951, 5.987], [7.126, 8.416, 8.083], [6.422, 2.822, 6.539], [9.533, 4.225, 5.777], [10.007, 5.084, 12.215], [5.627, 7.184, 9.87], [3.596, 2.33, 14.348], [4.463, 10.078, 10.44], [5.906, 7.376, 8.314], [2.77, 0.273, 18.377], [8.112, 5.356, 19.084], [1.084, 6.494, 18.018], [8.075, 7.106, 23.034], [4.744, 8.227, 19.339], [1.071, 8.36, 21.45], [2.808, 9.289, 19.896], [1.074, 0.386, 21.645], [2.824, 9.773, 21.934], [4.573, 8.361, 21.452], [7.2, 7.427, 16.226], [9.827, 5.956, 23.458], [2.823, 3.15, 23.405], [8.074, 5.634, 21.648], [9.824, 8.396, 23.407], [4.572, 3.11, 21.449], [6.32, 3.148, 23.404], [6.323, 8.399, 23.41], [2.825, 0.71, 23.458], [0.514, 5.848, 14.791], [3.019, 0.963, 16.594], [6.335, 9.527, 19.856], [2.824, 4.521, 21.934], [9.824, 9.771, 21.936], [1.294, 9.244, 17.774], [2.699, 4.484, 19.68], [9.824, 3.148, 23.403], [6.323, 0.709, 23.463], [1.074, 3.111, 21.449], [1.561, 3.659, 14.027], [7.612, 8.68, 14.83], [2.824, 5.959, 23.461], [2.91, 5.809, 16.191], [8.073, 8.361, 21.452], [4.576, 0.385, 21.644], [10.014, 10.585, 17.719], [9.784, 0.207, 15.803], [4.573, 5.635, 21.645], [3.561, 6.819, 18.626], [6.323, 9.771, 21.938], [9.885, 9.545, 19.651], [1.075, 7.106, 23.032], [4.638, 3.315, 19.287], [5.221, 7.155, 16.392], [2.431, 6.221, 14.059], [8.073, 0.384, 21.649], [4.272, 9.408, 17.828], [4.574, 1.856, 23.032], [6.303, 4.5, 19.779], [8.073, 1.857, 23.034], [4.573, 7.106, 23.034], [6.322, 5.96, 23.458], [6.662, 7.103, 18.885], [7.236, 2.274, 17.21], [3.056, 1.98, 19.417], [9.824, 0.709, 23.459], [1.075, 1.858, 23.032], [9.898, 4.308, 19.728], [0.87, 1.371, 18.427], [0.804, 7.963, 19.353], [6.322, 4.522, 21.934], [8.597, 1.334, 18.198], [9.825, 4.522, 21.933], [6.258, 3.36, 15.361], [8.156, 4.046, 17.588], [9.438, 7.04, 19.612], [8.011, 8.558, 19.311], [1.076, 5.636, 21.642], [4.996, 5.229, 15.766], [2.82, 8.4, 23.404], [8.073, 3.11, 21.45], [1.089, 3.131, 19.364], [5.716, 2.009, 18.37], [6.955, 5.794, 15.051], [8.216, 9.186, 17.356], [1.3, 3.973, 17.504], [5.507, 1.293, 14.26], [-0.036, 4.488, 13.767], [8.187, 10.067, 15.65], [2.613, 2.872, 16.132], [2.592, 5.42, 18.0], [8.624, 6.47, 17.274], [3.084, 8.01, 16.597], [4.103, 4.072, 17.406], [0.234, 10.258, 12.477], [2.71, 8.018, 14.584], [4.227, 5.282, 14.05], [7.511, 4.256, 14.447], [-0.331, 5.227, 16.637], [4.351, 0.082, 13.083], [7.509, 4.015, 12.522], [9.179, 3.98, 14.853]]}, "notes_on_the_results": {"known_limit": "Where our DFT code holds a lanthanide's 4f shell in the core, it uses pslibrary's PAW files with an added f projector. That projector was set by agreement with VASP, so a repeat in VASP isn't wholly independent. "}, "run_times": ["melt and quench of 2 cells with the learned potential PET-MAD, 64 runs (164 atoms): 3,037 to 5,929 s each on 4 vCPUs (AMD EPYC, Intel Xeon).", "r²SCAN relaxation in our DFT code, 127 runs (164 atoms): 94 to 840 s each on 16 vCPUs (AMD EPYC, Intel Xeon).", "HSE06 single point in our DFT code, 4 runs (164 atoms): 530 to 1,198 s each on 16 vCPUs (AMD EPYC, Intel Xeon)."]}